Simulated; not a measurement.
{"material": "amorphous Pr₀.₈Hf₀.₂O₁.₆ on 4H-SiC", "family": "amorphous insulators on GaN and silicon carbide", "design": {"channel": "4H-SiC", "host": "Pr", "guest": "Hf", "share": 0.2, "nitrogen": 0}, "what": "one periodic stack of partly crystallised Pr₀.₈Hf₀.₂O₁.₆ and 4H-SiC(0001), with two interfaces", "formula": "Hf7Pr28C120H24O68Si120", "method": "Quenched from the melt with the learned potential PET-MAD, and partly relaxed in r²SCAN (our DFT code) with the channel's inner planes held. The barriers use this stack's line-up, HSE06 edges for the channel, and dielectric-dependent PBE0 edges for the vibrating glass. The channel is two mirrored halves, whose backs are capped with hydrogen and face each other across a gap.", "check_against_measurements": {"summary": "Barriers for holes were compared with 18 photoemission values from three groups, mostly of simple oxides on GaN. A change of insulator within one group's values was 0.63 eV off, against 1.03 eV for predicting no change, but among the metal oxides alone it was hardly better than predicting no change. Barriers for electrons failed the same check (1.6 eV off, no better than no change), and oxynitrides, the interface's own dipole and the other properties are unchecked.", "properties": {"barrier for holes": {"bar": "missed, with an error in a change of 0.63 eV, where 0.5 was allowed and predicting no change gives 1.03", "least_change_taken_as_resolved": "0.65 eV"}}, "failed": {"barrier for electrons": "an error in a change of 1.63 eV, against a bar of 0.50 and 1.60 for predicting no change"}}, "known_limit": "Against 12 measured cases on GaN and SiC, ten of this method's conduction edges were within about 0.8 eV, as often high as low. MgO's was about 3 eV too low, and that of an oxide of Al and Ti 1.5 eV too high. So a change in the barrier for electrons between insulators was no better than predicting none. Where our DFT code holds a lanthanide's 4f shell in the core, it uses pslibrary's PAW files with an added f projector. That projector was set by agreement with VASP, so a repeat in VASP isn't wholly independent.", "caveats": ["The learned potential treated Pr as La. DFT has Pr with its 4f shell in the core, so the edges leave out any 4f levels.", "By our own rule, a cell is partly crystallised if its cations' strongest Bragg peak is over half a perfect crystal's. Glassy ones have 0.15 to 0.4 of it, and some lie between.", "The hybrid's gaps of these glasses can miss those of real films by about 2 eV either way. Silica's is 9.9 eV against a measured 8.9 (Afanas'ev and Stesmans, 2000), and MgO's barriers on GaN are 2.3 eV for holes and 0.1 for electrons, against a measured 1.2 and 2.8 (Supardan and colleagues, 2019)."], "caution": "Some of these results are doubtful; see the notes after them.", "quench_ps": 13.8, "partly_crystallised": true, "strongest_bragg_peak_of_the_cations": 0.55, "barriers_ev": {"electrons": 0.424, "holes": 1.68}, "r2scan_gap_at_one_k_point_ev": 1.534, "largest_force_left_ev_angstrom": 0.125, "structure_from_learned_potential": {"lattice_angstrom": [[9.228, 5.328, 0.0], [-9.228, 5.328, 0.0], [0.0, 0.0, 46.028]], "sites_fractional": [["Si", 0.9994, 0.5016, 0.5971], ["Si", 0.1714, 0.8363, 0.5949], ["Si", 0.0012, 0.9974, 0.5976], ["Si", 0.164, 0.331, 0.5963], ["Si", 0.3326, 0.6656, 0.596], ["Si", 0.332, 0.1665, 0.5908], ["Si", 0.4949, 0.4968, 0.5957], ["Si", 0.6646, 0.8356, 0.5981], ["Si", 0.5003, 0.0092, 0.595], ["Si", 0.6668, 0.337, 0.5946], ["Si", 0.8316, 0.6686, 0.5958], ["Si", 0.8315, 0.1727, 0.5966], ["C", 0.1662, 0.6661, 0.5822], ["C", 0.3334, 0.0014, 0.5798], ["C", 0.1635, 0.1654, 0.5817], ["C", 0.3305, 0.4983, 0.5818], ["C", 0.4993, 0.8369, 0.583], ["C", 0.5, 0.3347, 0.5807], ["C", 0.6632, 0.6677, 0.5827], ["C", 0.8338, 0.0024, 0.584], ["C", 0.6676, 0.171, 0.581], ["C", 0.8342, 0.5026, 0.5819], ["C", 0.0009, 0.8335, 0.582], ["C", 0.9996, 0.3354, 0.5824], ["Si", 0.1663, 0.666, 0.5411], ["Si", 0.3333, 0.0001, 0.5397], ["Si", 0.1657, 0.1661, 0.5406], ["Si", 0.3327, 0.4998, 0.541], ["Si", 0.5002, 0.8338, 0.5415], ["Si", 0.5, 0.3336, 0.54], ["Si", 0.6659, 0.6673, 0.5414], ["Si", 0.8332, 0.0003, 0.542], ["Si", 0.6673, 0.1674, 0.5406], ["Si", 0.8341, 0.5006, 0.541], ["Si", 0.9999, 0.8334, 0.5411], ["Si", 0.9999, 0.334, 0.5412], ["C", 0.1667, 0.5, 0.5271], ["C", 0.3333, 0.8333, 0.5271], ["C", 0.1667, 1.0, 0.5271], ["C", 0.3333, 0.3333, 0.5271], ["C", 0.5, 0.6667, 0.5271], ["C", 0.5, 0.1667, 0.5271], ["C", 0.6667, 0.5, 0.5271], ["C", 0.8333, 0.8333, 0.5271], ["C", 0.6667, 1.0, 0.5271], ["C", 0.8333, 0.3333, 0.5271], ["C", 0.0, 0.6667, 0.5271], ["C", 0.0, 0.1667, 0.5271], ["Si", 0.1667, 0.5, 0.486], ["Si", 0.3333, 0.8333, 0.486], ["Si", 0.1667, 1.0, 0.486], ["Si", 0.3333, 0.3333, 0.486], ["Si", 0.5, 0.6667, 0.486], ["Si", 0.5, 0.1667, 0.486], ["Si", 0.6667, 0.5, 0.486], ["Si", 0.8333, 0.8333, 0.486], ["Si", 0.6667, 1.0, 0.486], ["Si", 0.8333, 0.3333, 0.486], ["Si", 0.0, 0.6667, 0.486], ["Si", 0.0, 0.1667, 0.486], ["C", 0.1667, 0.6667, 0.4723], ["C", 0.3333, 0.0, 0.4723], ["C", 0.1667, 0.1667, 0.4723], ["C", 0.3333, 0.5, 0.4723], ["C", 0.5, 0.8333, 0.4723], ["C", 0.5, 0.3333, 0.4723], ["C", 0.6667, 0.6667, 0.4723], ["C", 0.8333, 0.0, 0.4723], ["C", 0.6667, 0.1667, 0.4723], ["C", 0.8333, 0.5, 0.4723], ["C", 0.0, 0.8333, 0.4723], ["C", 0.0, 0.3333, 0.4723], ["Si", 0.1667, 0.6667, 0.4313], ["Si", 0.3333, 0.0, 0.4313], ["Si", 0.1667, 0.1667, 0.4313], ["Si", 0.3333, 0.5, 0.4313], ["Si", 0.5, 0.8333, 0.4313], ["Si", 0.5, 0.3333, 0.4313], ["Si", 0.6667, 0.6667, 0.4313], ["Si", 0.8333, 0.0, 0.4313], ["Si", 0.6667, 0.1667, 0.4313], ["Si", 0.8333, 0.5, 0.4313], ["Si", 0.0, 0.8333, 0.4313], ["Si", 0.0, 0.3333, 0.4313], ["C", 1.0, 0.5, 0.4177], ["C", 0.1667, 0.8333, 0.4177], ["C", 0.0, 0.0, 0.4177], ["C", 0.1667, 0.3333, 0.4177], ["C", 0.3333, 0.6667, 0.4177], ["C", 0.3333, 0.1667, 0.4177], ["C", 0.5, 0.5, 0.4177], ["C", 0.6667, 0.8333, 0.4177], ["C", 0.5, 1.0, 0.4177], ["C", 0.6667, 0.3333, 0.4177], ["C", 0.8333, 0.6667, 0.4177], ["C", 0.8333, 0.1667, 0.4177], ["Si", 1.0, 0.5, 0.3766], ["Si", 0.1667, 0.8333, 0.3766], ["Si", 0.0, 0.0, 0.3766], ["Si", 0.1667, 0.3333, 0.3766], ["Si", 0.3333, 0.6667, 0.3766], ["Si", 0.3333, 0.1667, 0.3766], ["Si", 0.5, 0.5, 0.3766], ["Si", 0.6667, 0.8333, 0.3766], ["Si", 0.5, 1.0, 0.3766], ["Si", 0.6667, 0.3333, 0.3766], ["Si", 0.8333, 0.6667, 0.3766], ["Si", 0.8333, 0.1667, 0.3766], ["C", 0.1667, 0.6667, 0.3629], ["C", 0.3333, 0.0, 0.3629], ["C", 0.1667, 0.1667, 0.3629], ["C", 0.3333, 0.5, 0.3629], ["C", 0.5, 0.8333, 0.3629], ["C", 0.5, 0.3333, 0.3629], ["C", 0.6667, 0.6667, 0.3629], ["C", 0.8333, 0.0, 0.3629], ["C", 0.6667, 0.1667, 0.3629], ["C", 0.8333, 0.5, 0.3629], ["C", 0.0, 0.8333, 0.3629], ["C", 0.0, 0.3333, 0.3629], ["H", 0.1667, 0.6667, 0.3396], ["H", 0.3333, 0.0, 0.3396], ["H", 0.1667, 0.1667, 0.3396], ["H", 0.3333, 0.5, 0.3396], ["H", 0.5, 0.8333, 0.3396], ["H", 0.5, 0.3333, 0.3396], ["H", 0.6667, 0.6667, 0.3396], ["H", 0.8333, 0.0, 0.3396], ["H", 0.6667, 0.1667, 0.3396], ["H", 0.8333, 0.5, 0.3396], ["H", 0.0, 0.8333, 0.3396], ["H", 0.0, 0.3333, 0.3396], ["Si", 1.0, 0.5003, 0.9992], ["Si", 0.1679, 0.8341, 0.9988], ["Si", 0.0005, 0.0052, 0.0047], ["Si", 0.1709, 0.3355, 0.9999], ["Si", 0.3367, 0.6679, 0.9986], ["Si", 0.329, 0.1628, 0.9991], ["Si", 0.5051, 0.5044, 0.9989], ["Si", 0.6712, 0.8378, 0.9995], ["Si", 0.4981, 0.9995, 0.0001], ["Si", 0.6674, 0.3321, 0.9993], ["Si", 0.8356, 0.6713, 1.0], ["Si", 0.8333, 0.1698, 0.9987], ["C", 0.1682, 0.6677, 0.0126], ["C", 0.3317, 0.9992, 0.0137], ["C", 0.1695, 0.1704, 0.0149], ["C", 0.3372, 0.5025, 0.0131], ["C", 0.5017, 0.8342, 0.0132], ["C", 0.4992, 0.3326, 0.0122], ["C", 0.6692, 0.6697, 0.0137], ["C", 0.833, 0.005, 0.0144], ["C", 0.6666, 0.1666, 0.0136], ["C", 0.8332, 0.5017, 0.0131], ["C", 0.0027, 0.8355, 0.014], ["C", 0.0016, 0.3343, 0.013], ["Si", 0.1672, 0.6669, 0.0541], ["Si", 0.3329, 0.9998, 0.0545], ["Si", 0.1671, 0.1673, 0.0553], ["Si", 0.3342, 0.5006, 0.0543], ["Si", 0.5001, 0.8332, 0.0543], ["Si", 0.4997, 0.3331, 0.0539], ["Si", 0.6667, 0.6668, 0.0545], ["Si", 0.8331, 0.001, 0.0551], ["Si", 0.6668, 0.1667, 0.0544], ["Si", 0.8331, 0.5002, 0.0543], ["Si", 0.0007, 0.8337, 0.055], ["Si", 0.0, 0.3334, 0.0542], ["C", 0.1667, 0.5, 0.0683], ["C", 0.3333, 0.8333, 0.0683], ["C", 0.1667, 1.0, 0.0683], ["C", 0.3333, 0.3333, 0.0683], ["C", 0.5, 0.6667, 0.0683], ["C", 0.5, 0.1667, 0.0683], ["C", 0.6667, 0.5, 0.0683], ["C", 0.8333, 0.8333, 0.0683], ["C", 0.6667, 1.0, 0.0683], ["C", 0.8333, 0.3333, 0.0683], ["C", 0.0, 0.6667, 0.0683], ["C", 0.0, 0.1667, 0.0683], ["Si", 0.1667, 0.5, 0.1094], ["Si", 0.3333, 0.8333, 0.1094], ["Si", 0.1667, 1.0, 0.1094], ["Si", 0.3333, 0.3333, 0.1094], ["Si", 0.5, 0.6667, 0.1094], ["Si", 0.5, 0.1667, 0.1094], ["Si", 0.6667, 0.5, 0.1094], ["Si", 0.8333, 0.8333, 0.1094], ["Si", 0.6667, 1.0, 0.1094], ["Si", 0.8333, 0.3333, 0.1094], ["Si", 0.0, 0.6667, 0.1094], ["Si", 0.0, 0.1667, 0.1094], ["C", 0.1667, 0.6667, 0.1231], ["C", 0.3333, 0.0, 0.1231], ["C", 0.1667, 0.1667, 0.1231], ["C", 0.3333, 0.5, 0.1231], ["C", 0.5, 0.8333, 0.1231], ["C", 0.5, 0.3333, 0.1231], ["C", 0.6667, 0.6667, 0.1231], ["C", 0.8333, 0.0, 0.1231], ["C", 0.6667, 0.1667, 0.1231], ["C", 0.8333, 0.5, 0.1231], ["C", 0.0, 0.8333, 0.1231], ["C", 0.0, 0.3333, 0.1231], ["Si", 0.1667, 0.6667, 0.1641], ["Si", 0.3333, 0.0, 0.1641], ["Si", 0.1667, 0.1667, 0.1641], ["Si", 0.3333, 0.5, 0.1641], ["Si", 0.5, 0.8333, 0.1641], ["Si", 0.5, 0.3333, 0.1641], ["Si", 0.6667, 0.6667, 0.1641], ["Si", 0.8333, 0.0, 0.1641], ["Si", 0.6667, 0.1667, 0.1641], ["Si", 0.8333, 0.5, 0.1641], ["Si", 0.0, 0.8333, 0.1641], ["Si", 0.0, 0.3333, 0.1641], ["C", 1.0, 0.5, 0.1777], ["C", 0.1667, 0.8333, 0.1777], ["C", 0.0, 0.0, 0.1777], ["C", 0.1667, 0.3333, 0.1777], ["C", 0.3333, 0.6667, 0.1777], ["C", 0.3333, 0.1667, 0.1777], ["C", 0.5, 0.5, 0.1777], ["C", 0.6667, 0.8333, 0.1777], ["C", 0.5, 1.0, 0.1777], ["C", 0.6667, 0.3333, 0.1777], ["C", 0.8333, 0.6667, 0.1777], ["C", 0.8333, 0.1667, 0.1777], ["Si", 1.0, 0.5, 0.2188], ["Si", 0.1667, 0.8333, 0.2188], ["Si", 0.0, 0.0, 0.2188], ["Si", 0.1667, 0.3333, 0.2188], ["Si", 0.3333, 0.6667, 0.2188], ["Si", 0.3333, 0.1667, 0.2188], ["Si", 0.5, 0.5, 0.2188], ["Si", 0.6667, 0.8333, 0.2188], ["Si", 0.5, 1.0, 0.2188], ["Si", 0.6667, 0.3333, 0.2188], ["Si", 0.8333, 0.6667, 0.2188], ["Si", 0.8333, 0.1667, 0.2188], ["C", 0.1667, 0.6667, 0.2325], ["C", 0.3333, 0.0, 0.2325], ["C", 0.1667, 0.1667, 0.2325], ["C", 0.3333, 0.5, 0.2325], ["C", 0.5, 0.8333, 0.2325], ["C", 0.5, 0.3333, 0.2325], ["C", 0.6667, 0.6667, 0.2325], ["C", 0.8333, 0.0, 0.2325], ["C", 0.6667, 0.1667, 0.2325], ["C", 0.8333, 0.5, 0.2325], ["C", 0.0, 0.8333, 0.2325], ["C", 0.0, 0.3333, 0.2325], ["H", 0.1667, 0.6667, 0.2558], ["H", 0.3333, 0.0, 0.2558], ["H", 0.1667, 0.1667, 0.2558], ["H", 0.3333, 0.5, 0.2558], ["H", 0.5, 0.8333, 0.2558], ["H", 0.5, 0.3333, 0.2558], ["H", 0.6667, 0.6667, 0.2558], ["H", 0.8333, 0.0, 0.2558], ["H", 0.6667, 0.1667, 0.2558], ["H", 0.8333, 0.5, 0.2558], ["H", 0.0, 0.8333, 0.2558], ["H", 0.0, 0.3333, 0.2558], ["O", 0.3153, 0.2426, 0.8512], ["Pr", 0.2457, 0.7301, 0.7296], ["Pr", 0.5988, 0.7201, 0.9246], ["O", 0.5611, 0.9452, 0.9138], ["Pr", 0.3773, 0.4382, 0.7301], ["Hf", 0.1343, 0.1164, 0.8722], ["O", 0.4993, 0.4048, 0.6905], ["Hf", 0.2773, 0.9078, 0.8561], ["O", 0.1612, 0.8364, 0.963], ["O", 0.6243, 0.7901, 0.8697], ["O", 0.1972, 0.9824, 0.8883], ["Pr", 0.0284, 0.772, 0.6642], ["O", 0.8093, 0.2336, 0.9056], ["O", 0.7935, 0.4122, 0.8462], ["O", 0.0388, 0.5717, 0.908], ["O", 0.824, 0.1892, 0.632], ["O", 0.5846, 0.5482, 0.8311], ["O", 0.8386, 0.7883, 0.8102], ["O", 0.8296, 0.6726, 0.6309], ["O", 0.6617, 0.3426, 0.6299], ["Pr", 0.0392, 0.7711, 0.7953], ["O", 0.3019, 0.1479, 0.9642], ["O", 0.4934, 0.0551, 0.855], ["Pr", 0.5015, 0.9344, 0.7981], ["O", 0.6924, 0.8511, 0.9649], ["O", 0.1045, 0.0254, 0.779], ["O", 0.3043, 0.0173, 0.6956], ["Pr", 0.3843, 0.3323, 0.9304], ["O", 0.3559, 0.6795, 0.8063], ["Hf", 0.6404, 0.1379, 0.9356], ["O", 0.2809, 0.9424, 0.8128], ["O", 0.3332, 0.6577, 0.6313], ["Hf", 0.6502, 0.6376, 0.7914], ["O", 0.2915, 0.7438, 0.8711], ["O", 0.6717, 0.3243, 0.9637], ["O", 0.1967, 0.8509, 0.6295], ["O", 0.3566, 0.4298, 0.7833], ["O", 0.0005, 0.2856, 0.7802], ["Pr", 0.0381, 0.5353, 0.8574], ["Pr", 0.1884, 0.4772, 0.6666], ["Pr", 0.6381, 0.6241, 0.6653], ["O", 0.0087, 0.9915, 0.6328], ["O", 0.7776, 0.5489, 0.7819], ["Pr", 0.8758, 0.0516, 0.6658], ["O", 0.4368, 0.6564, 0.6983], ["O", 0.6602, 0.8373, 0.6339], ["O", 0.18, 0.3302, 0.9648], ["O", 0.3433, 0.6717, 0.9631], ["O", 0.9476, 0.0241, 0.8517], ["O", 0.1713, 0.4935, 0.7447], ["Pr", 0.4456, 0.8616, 0.6634], ["O", 0.3531, 0.2061, 0.7445], ["O", 0.6603, 0.9707, 0.6889], ["Pr", 0.0287, 0.943, 0.9415], ["O", 0.4957, 0.0341, 0.6295], ["O", 0.1167, 0.1822, 0.9107], ["Pr", 0.1164, 0.0312, 0.7278], ["O", 0.6563, 0.833, 0.7817], ["Pr", 0.0424, 0.3583, 0.9298], ["Pr", 0.4258, 0.2142, 0.6584], ["O", 0.8605, 0.817, 0.9095], ["Hf", 0.1935, 0.4821, 0.7938], ["Pr", 0.8183, 0.5221, 0.9304], ["Hf", 0.8068, 0.353, 0.6616], ["Pr", 0.6597, 0.8481, 0.7292], ["O", 0.5481, 0.1801, 0.7831], ["Pr", 0.8134, 0.5626, 0.731], ["O", 0.1882, 0.6903, 0.6835], ["O", 0.1619, 0.4195, 0.8364], ["Pr", 0.5303, 0.1497, 0.7291], ["O", 0.9428, 0.3172, 0.6881], ["O", 0.6277, 0.6141, 0.7452], ["O", 0.9943, 0.4953, 0.9641], ["O", 0.1581, 0.3175, 0.6313], ["O", 0.1406, 0.259, 0.711], ["O", 0.4738, 0.9167, 0.7455], ["O", 0.4886, 0.9991, 0.9649], ["Pr", 0.3411, 0.1987, 0.7951], ["O", 0.6409, 0.5225, 0.8974], ["Pr", 0.4006, 0.5792, 0.8558], ["Pr", 0.8005, 0.3372, 0.7961], ["O", 0.0471, 0.5542, 0.8012], ["Pr", 0.5688, 0.3137, 0.8658], ["Pr", 0.8074, 0.7321, 0.8612], ["O", 0.8875, 0.0704, 0.7401], ["Pr", 0.2957, 0.7833, 0.9275], ["O", 0.9931, 0.4972, 0.633], ["O", 0.867, 0.8403, 0.6937], ["O", 0.6228, 0.2225, 0.6822], ["O", 0.3545, 0.5249, 0.9059], ["O", 0.8266, 0.1719, 0.9631], ["O", 0.0508, 0.758, 0.8475], ["Hf", 0.9812, 0.2882, 0.7339], ["O", 0.0468, 0.7609, 0.7411], ["O", 0.4834, 0.4736, 0.6306], ["O", 0.8163, 0.3368, 0.7418], ["O", 0.7356, 0.0961, 0.8181], ["Pr", 0.705, 0.0373, 0.8692], ["O", 0.8496, 0.6902, 0.9647], ["Pr", 0.8965, 0.0347, 0.7968], ["O", 0.5396, 0.2253, 0.9132], ["O", 0.5181, 0.5134, 0.9633], ["O", 0.8329, 0.5342, 0.6811]]}, "structure_after_r2scan": {"lattice_angstrom": [[9.228, 5.328, 0.0], [-9.228, 5.328, 0.0], [0.0, 0.0, 46.028]], "sites_fractional": [["Si", 0.9974, 0.4983, 0.5971], ["Si", 0.1668, 0.832, 0.5953], ["Si", 0.9967, 0.9936, 0.5983], ["Si", 0.1635, 0.3303, 0.5964], ["Si", 0.3299, 0.6627, 0.5965], ["Si", 0.3291, 0.1635, 0.5857], ["Si", 0.493, 0.4948, 0.5957], ["Si", 0.6633, 0.8321, 0.5984], ["Si", 0.4998, 0.0062, 0.5956], ["Si", 0.6663, 0.3331, 0.5946], ["Si", 0.8295, 0.6652, 0.5957], ["Si", 0.8303, 0.1694, 0.5968], ["C", 0.1643, 0.6639, 0.5824], ["C", 0.3314, 0.998, 0.5802], ["C", 0.1612, 0.1625, 0.5821], ["C", 0.3297, 0.497, 0.5819], ["C", 0.4976, 0.8342, 0.5836], ["C", 0.4982, 0.3314, 0.581], ["C", 0.6616, 0.6646, 0.5828], ["C", 0.8317, 0.9998, 0.5841], ["C", 0.6661, 0.1677, 0.5812], ["C", 0.8322, 0.4998, 0.582], ["C", 0.9985, 0.8314, 0.5823], ["C", 0.9983, 0.3327, 0.5825], ["Si", 0.1654, 0.6652, 0.5413], ["Si", 0.333, 0.9988, 0.5393], ["Si", 0.1644, 0.1656, 0.5401], ["Si", 0.3325, 0.5002, 0.5411], ["Si", 0.5002, 0.8335, 0.5418], ["Si", 0.5006, 0.3337, 0.5395], ["Si", 0.6655, 0.667, 0.5415], ["Si", 0.8326, 0.9994, 0.5421], ["Si", 0.6674, 0.1667, 0.5407], ["Si", 0.8341, 0.5, 0.5411], ["Si", 0.9991, 0.8326, 0.5413], ["Si", 0.9997, 0.3338, 0.5414], ["C", 0.1667, 0.5, 0.5271], ["C", 0.3333, 0.8333, 0.5271], ["C", 0.1667, 1.0, 0.5271], ["C", 0.3333, 0.3333, 0.5271], ["C", 0.5, 0.6667, 0.5271], ["C", 0.5, 0.1667, 0.5271], ["C", 0.6667, 0.5, 0.5271], ["C", 0.8333, 0.8333, 0.5271], ["C", 0.6667, 1.0, 0.5271], ["C", 0.8333, 0.3333, 0.5271], ["C", 0.0, 0.6667, 0.5271], ["C", 0.0, 0.1667, 0.5271], ["Si", 0.1667, 0.5, 0.486], ["Si", 0.3333, 0.8333, 0.486], ["Si", 0.1667, 1.0, 0.486], ["Si", 0.3333, 0.3333, 0.486], ["Si", 0.5, 0.6667, 0.486], ["Si", 0.5, 0.1667, 0.486], ["Si", 0.6667, 0.5, 0.486], ["Si", 0.8333, 0.8333, 0.486], ["Si", 0.6667, 1.0, 0.486], ["Si", 0.8333, 0.3333, 0.486], ["Si", 0.0, 0.6667, 0.486], ["Si", 0.0, 0.1667, 0.486], ["C", 0.1667, 0.6667, 0.4723], ["C", 0.3333, 0.0, 0.4723], ["C", 0.1667, 0.1667, 0.4723], ["C", 0.3333, 0.5, 0.4723], ["C", 0.5, 0.8333, 0.4723], ["C", 0.5, 0.3333, 0.4723], ["C", 0.6667, 0.6667, 0.4723], ["C", 0.8333, 0.0, 0.4723], ["C", 0.6667, 0.1667, 0.4723], ["C", 0.8333, 0.5, 0.4723], ["C", 0.0, 0.8333, 0.4723], ["C", 0.0, 0.3333, 0.4723], ["Si", 0.1667, 0.6667, 0.4313], ["Si", 0.3333, 0.0, 0.4313], ["Si", 0.1667, 0.1667, 0.4313], ["Si", 0.3333, 0.5, 0.4313], ["Si", 0.5, 0.8333, 0.4313], ["Si", 0.5, 0.3333, 0.4313], ["Si", 0.6667, 0.6667, 0.4313], ["Si", 0.8333, 0.0, 0.4313], ["Si", 0.6667, 0.1667, 0.4313], ["Si", 0.8333, 0.5, 0.4313], ["Si", 0.0, 0.8333, 0.4313], ["Si", 0.0, 0.3333, 0.4313], ["C", 1.0, 0.5, 0.4177], ["C", 0.1667, 0.8333, 0.4177], ["C", 0.0, 0.0, 0.4177], ["C", 0.1667, 0.3333, 0.4177], ["C", 0.3333, 0.6667, 0.4177], ["C", 0.3333, 0.1667, 0.4177], ["C", 0.5, 0.5, 0.4177], ["C", 0.6667, 0.8333, 0.4177], ["C", 0.5, 1.0, 0.4177], ["C", 0.6667, 0.3333, 0.4177], ["C", 0.8333, 0.6667, 0.4177], ["C", 0.8333, 0.1667, 0.4177], ["Si", 1.0, 0.5, 0.3766], ["Si", 0.1667, 0.8333, 0.3766], ["Si", 0.0, 0.0, 0.3766], ["Si", 0.1667, 0.3333, 0.3766], ["Si", 0.3333, 0.6667, 0.3766], ["Si", 0.3333, 0.1667, 0.3766], ["Si", 0.5, 0.5, 0.3766], ["Si", 0.6667, 0.8333, 0.3766], ["Si", 0.5, 1.0, 0.3766], ["Si", 0.6667, 0.3333, 0.3766], ["Si", 0.8333, 0.6667, 0.3766], ["Si", 0.8333, 0.1667, 0.3766], ["C", 0.1667, 0.6667, 0.3629], ["C", 0.3333, 0.0, 0.3629], ["C", 0.1667, 0.1667, 0.3629], ["C", 0.3333, 0.5, 0.3629], ["C", 0.5, 0.8333, 0.3629], ["C", 0.5, 0.3333, 0.3629], ["C", 0.6667, 0.6667, 0.3629], ["C", 0.8333, 0.0, 0.3629], ["C", 0.6667, 0.1667, 0.3629], ["C", 0.8333, 0.5, 0.3629], ["C", 0.0, 0.8333, 0.3629], ["C", 0.0, 0.3333, 0.3629], ["H", 0.1667, 0.6667, 0.3396], ["H", 0.3333, 0.0, 0.3396], ["H", 0.1667, 0.1667, 0.3396], ["H", 0.3333, 0.5, 0.3396], ["H", 0.5, 0.8333, 0.3396], ["H", 0.5, 0.3333, 0.3396], ["H", 0.6667, 0.6667, 0.3396], ["H", 0.8333, 0.0, 0.3396], ["H", 0.6667, 0.1667, 0.3396], ["H", 0.8333, 0.5, 0.3396], ["H", 0.0, 0.8333, 0.3396], ["H", 0.0, 0.3333, 0.3396], ["Si", 0.0073, 0.5035, 0.9982], ["Si", 0.1708, 0.8355, 0.9979], ["Si", 0.0031, 0.0046, 0.0096], ["Si", 0.1691, 0.3354, 0.9994], ["Si", 0.3421, 0.6711, 0.9983], ["Si", 0.3332, 0.1633, 0.9988], ["Si", 0.5047, 0.5019, 0.9982], ["Si", 0.6756, 0.8363, 0.9988], ["Si", 0.5007, 0.0002, 0.0012], ["Si", 0.6697, 0.3311, 0.9993], ["Si", 0.8345, 0.6651, 0.9998], ["Si", 0.8324, 0.1701, 0.9991], ["C", 0.1724, 0.6705, 0.0123], ["C", 0.3326, 0.9992, 0.0137], ["C", 0.171, 0.1703, 0.0144], ["C", 0.3372, 0.5015, 0.0125], ["C", 0.5072, 0.8352, 0.0132], ["C", 0.5016, 0.3331, 0.0121], ["C", 0.6696, 0.6673, 0.0132], ["C", 0.8358, 0.0047, 0.014], ["C", 0.6682, 0.167, 0.0144], ["C", 0.8374, 0.5004, 0.0128], ["C", 0.0025, 0.8349, 0.0131], ["C", 0.0018, 0.3344, 0.0128], ["Si", 0.1684, 0.6676, 0.0537], ["Si", 0.3331, 0.9994, 0.0544], ["Si", 0.1682, 0.1682, 0.0557], ["Si", 0.3341, 0.5008, 0.0538], ["Si", 0.501, 0.8328, 0.0541], ["Si", 0.5004, 0.333, 0.0537], ["Si", 0.6659, 0.6657, 0.0541], ["Si", 0.8325, 0.001, 0.0556], ["Si", 0.6672, 0.1673, 0.0547], ["Si", 0.8335, 0.4993, 0.054], ["Si", 0.0007, 0.8328, 0.0554], ["Si", 0.0, 0.3341, 0.054], ["C", 0.1667, 0.5, 0.0683], ["C", 0.3333, 0.8333, 0.0683], ["C", 0.1667, 1.0, 0.0683], ["C", 0.3333, 0.3333, 0.0683], ["C", 0.5, 0.6667, 0.0683], ["C", 0.5, 0.1667, 0.0683], ["C", 0.6667, 0.5, 0.0683], ["C", 0.8333, 0.8333, 0.0683], ["C", 0.6667, 1.0, 0.0683], ["C", 0.8333, 0.3333, 0.0683], ["C", 0.0, 0.6667, 0.0683], ["C", 0.0, 0.1667, 0.0683], ["Si", 0.1667, 0.5, 0.1094], ["Si", 0.3333, 0.8333, 0.1094], ["Si", 0.1667, 1.0, 0.1094], ["Si", 0.3333, 0.3333, 0.1094], ["Si", 0.5, 0.6667, 0.1094], ["Si", 0.5, 0.1667, 0.1094], ["Si", 0.6667, 0.5, 0.1094], ["Si", 0.8333, 0.8333, 0.1094], ["Si", 0.6667, 1.0, 0.1094], ["Si", 0.8333, 0.3333, 0.1094], ["Si", 0.0, 0.6667, 0.1094], ["Si", 0.0, 0.1667, 0.1094], ["C", 0.1667, 0.6667, 0.1231], ["C", 0.3333, 0.0, 0.1231], ["C", 0.1667, 0.1667, 0.1231], ["C", 0.3333, 0.5, 0.1231], ["C", 0.5, 0.8333, 0.1231], ["C", 0.5, 0.3333, 0.1231], ["C", 0.6667, 0.6667, 0.1231], ["C", 0.8333, 0.0, 0.1231], ["C", 0.6667, 0.1667, 0.1231], ["C", 0.8333, 0.5, 0.1231], ["C", 0.0, 0.8333, 0.1231], ["C", 0.0, 0.3333, 0.1231], ["Si", 0.1667, 0.6667, 0.1641], ["Si", 0.3333, 0.0, 0.1641], ["Si", 0.1667, 0.1667, 0.1641], ["Si", 0.3333, 0.5, 0.1641], ["Si", 0.5, 0.8333, 0.1641], ["Si", 0.5, 0.3333, 0.1641], ["Si", 0.6667, 0.6667, 0.1641], ["Si", 0.8333, 0.0, 0.1641], ["Si", 0.6667, 0.1667, 0.1641], ["Si", 0.8333, 0.5, 0.1641], ["Si", 0.0, 0.8333, 0.1641], ["Si", 0.0, 0.3333, 0.1641], ["C", 1.0, 0.5, 0.1777], ["C", 0.1667, 0.8333, 0.1777], ["C", 0.0, 0.0, 0.1777], ["C", 0.1667, 0.3333, 0.1777], ["C", 0.3333, 0.6667, 0.1777], ["C", 0.3333, 0.1667, 0.1777], ["C", 0.5, 0.5, 0.1777], ["C", 0.6667, 0.8333, 0.1777], ["C", 0.5, 1.0, 0.1777], ["C", 0.6667, 0.3333, 0.1777], ["C", 0.8333, 0.6667, 0.1777], ["C", 0.8333, 0.1667, 0.1777], ["Si", 1.0, 0.5, 0.2188], ["Si", 0.1667, 0.8333, 0.2188], ["Si", 0.0, 0.0, 0.2188], ["Si", 0.1667, 0.3333, 0.2188], ["Si", 0.3333, 0.6667, 0.2188], ["Si", 0.3333, 0.1667, 0.2188], ["Si", 0.5, 0.5, 0.2188], ["Si", 0.6667, 0.8333, 0.2188], ["Si", 0.5, 1.0, 0.2188], ["Si", 0.6667, 0.3333, 0.2188], ["Si", 0.8333, 0.6667, 0.2188], ["Si", 0.8333, 0.1667, 0.2188], ["C", 0.1667, 0.6667, 0.2325], ["C", 0.3333, 0.0, 0.2325], ["C", 0.1667, 0.1667, 0.2325], ["C", 0.3333, 0.5, 0.2325], ["C", 0.5, 0.8333, 0.2325], ["C", 0.5, 0.3333, 0.2325], ["C", 0.6667, 0.6667, 0.2325], ["C", 0.8333, 0.0, 0.2325], ["C", 0.6667, 0.1667, 0.2325], ["C", 0.8333, 0.5, 0.2325], ["C", 0.0, 0.8333, 0.2325], ["C", 0.0, 0.3333, 0.2325], ["H", 0.1667, 0.6667, 0.2558], ["H", 0.3333, 0.0, 0.2558], ["H", 0.1667, 0.1667, 0.2558], ["H", 0.3333, 0.5, 0.2558], ["H", 0.5, 0.8333, 0.2558], ["H", 0.5, 0.3333, 0.2558], ["H", 0.6667, 0.6667, 0.2558], ["H", 0.8333, 0.0, 0.2558], ["H", 0.6667, 0.1667, 0.2558], ["H", 0.8333, 0.5, 0.2558], ["H", 0.0, 0.8333, 0.2558], ["H", 0.0, 0.3333, 0.2558], ["O", 0.2684, 0.171, 0.8469], ["Pr", 0.2081, 0.6818, 0.7307], ["Pr", 0.56, 0.7196, 0.9265], ["O", 0.528, 0.9264, 0.9143], ["Pr", 0.347, 0.398, 0.7303], ["Hf", 0.0913, 0.0921, 0.8707], ["O", 0.4918, 0.3953, 0.6914], ["Hf", 0.2277, 0.8797, 0.8561], ["O", 0.1538, 0.8345, 0.9621], ["O", 0.5874, 0.7724, 0.8712], ["O", 0.129, 0.9426, 0.8885], ["Pr", 0.0164, 0.7629, 0.6646], ["O", 0.7882, 0.1867, 0.9047], ["O", 0.7495, 0.3581, 0.8459], ["O", 0.9743, 0.5241, 0.9071], ["O", 0.821, 0.1836, 0.6323], ["O", 0.5445, 0.5149, 0.8333], ["O", 0.7929, 0.7454, 0.8091], ["O", 0.8255, 0.6664, 0.6309], ["O", 0.6589, 0.3356, 0.63], ["Pr", 0.9913, 0.7251, 0.7952], ["O", 0.306, 0.1525, 0.9642], ["O", 0.4448, 0.025, 0.8553], ["Pr", 0.4597, 0.894, 0.7983], ["O", 0.7105, 0.8519, 0.9642], ["O", 0.0608, 0.9799, 0.7793], ["O", 0.3178, 0.9978, 0.6897], ["Pr", 0.3504, 0.3276, 0.9308], ["O", 0.3239, 0.6365, 0.8105], ["Hf", 0.6214, 0.1226, 0.9347], ["O", 0.2365, 0.8924, 0.812], ["O", 0.3257, 0.6513, 0.6319], ["Hf", 0.5994, 0.5885, 0.7911], ["O", 0.2422, 0.716, 0.8718], ["O", 0.6758, 0.3215, 0.9639], ["O", 0.1905, 0.8472, 0.6299], ["O", 0.3439, 0.4005, 0.7836], ["O", 0.9703, 0.2447, 0.7817], ["Pr", 0.9964, 0.5008, 0.8569], ["Pr", 0.1767, 0.4674, 0.6665], ["Pr", 0.6368, 0.6146, 0.6649], ["O", 0.0, 0.9885, 0.6335], ["O", 0.7286, 0.4991, 0.7827], ["Pr", 0.8482, 0.0316, 0.6665], ["O", 0.3897, 0.6202, 0.7015], ["O", 0.6615, 0.8302, 0.6343], ["O", 0.1681, 0.3221, 0.9643], ["O", 0.3585, 0.6798, 0.9631], ["O", 0.9006, 0.9883, 0.8518], ["O", 0.1447, 0.4525, 0.747], ["Pr", 0.4095, 0.8519, 0.6642], ["O", 0.3139, 0.1585, 0.7419], ["O", 0.6259, 0.9464, 0.6904], ["Pr", 0.9923, 0.9041, 0.9392], ["O", 0.4906, 0.0308, 0.63], ["O", 0.0981, 0.1725, 0.9094], ["Pr", 0.064, 0.9904, 0.7295], ["O", 0.6095, 0.7895, 0.7816], ["Pr", 0.0037, 0.3257, 0.9302], ["Pr", 0.4329, 0.2104, 0.6585], ["O", 0.8135, 0.7533, 0.9108], ["Hf", 0.1633, 0.4408, 0.7968], ["Pr", 0.7554, 0.5014, 0.928], ["Hf", 0.8039, 0.3466, 0.6617], ["Pr", 0.6147, 0.8094, 0.7299], ["O", 0.5111, 0.1376, 0.7819], ["Pr", 0.7724, 0.5149, 0.7307], ["O", 0.1638, 0.6732, 0.6835], ["O", 0.1304, 0.3789, 0.8395], ["Pr", 0.5007, 0.1073, 0.7281], ["O", 0.9324, 0.3042, 0.6887], ["O", 0.5972, 0.5816, 0.7441], ["O", 0.0213, 0.5075, 0.963], ["O", 0.1601, 0.3144, 0.6312], ["O", 0.1049, 0.2185, 0.7121], ["O", 0.4311, 0.8721, 0.746], ["O", 0.4934, 0.0041, 0.9666], ["Pr", 0.3026, 0.148, 0.793], ["O", 0.56, 0.4915, 0.8956], ["Pr", 0.3687, 0.5639, 0.8589], ["Pr", 0.7633, 0.2937, 0.7959], ["O", 0.0166, 0.5133, 0.8017], ["Pr", 0.5255, 0.291, 0.8636], ["Pr", 0.7619, 0.7073, 0.8603], ["O", 0.853, 0.0307, 0.7411], ["Pr", 0.2164, 0.6988, 0.9271], ["O", 0.9888, 0.4911, 0.6332], ["O", 0.8559, 0.8314, 0.6926], ["O", 0.624, 0.2255, 0.6843], ["O", 0.294, 0.5232, 0.9098], ["O", 0.8194, 0.1652, 0.9635], ["O", 0.0005, 0.7188, 0.8472], ["Hf", 0.9538, 0.2532, 0.7355], ["O", 0.0065, 0.7161, 0.7406], ["O", 0.4821, 0.4664, 0.6305], ["O", 0.7869, 0.2998, 0.7422], ["O", 0.6907, 0.0561, 0.8166], ["Pr", 0.6598, 0.0167, 0.8685], ["O", 0.8492, 0.6764, 0.9647], ["Pr", 0.8485, 0.987, 0.7967], ["O", 0.5465, 0.2377, 0.9124], ["O", 0.5149, 0.5077, 0.9622], ["O", 0.8221, 0.5284, 0.6805]]}, "definitions": "The barrier for holes is the channel's valence edge less the insulator's, and that for electrons is the insulator's conduction edge less the channel's. By our own rule, the glass's valence edge passes over one filled level for every 20 anions, which in oxides usually puts it 0.2 to 0.7 eV under the highest, and with nitrogen can put it further. Its conduction edge passes over up to as many empty levels that are spread over fewer than ten atoms.", "notes_on_the_results": {"caveats": ["Half or more of this design's stacks partly crystallised, so its mean barriers aren't those of a wholly amorphous insulator."]}, "run_times": ["r²SCAN and HSE06 on the channel's crystal in our DFT code (8 atoms): 8 s on 16 vCPUs (Intel Xeon).", "melt, quench and vibrations of the glass with PET-MAD, 6 runs (91 atoms): 1,453 to 1,594 s each on 4 vCPUs (AMD EPYC).", "r²SCAN relaxation of the glass in our DFT code, 6 runs (91 atoms): 273 to 526 s each on 16 vCPUs (AMD EPYC, Intel Xeon).", "levels of the glass in our DFT code, once with HSE06 and twice with dielectric-dependent PBE0, 6 runs (91 atoms): 202 to 621 s each on 16 vCPUs (AMD EPYC, Intel Xeon).", "melt and quench of the insulator on the channel with PET-MAD, 10 runs (271 atoms): 1,224 to 1,669 s each on 16 vCPUs (AMD EPYC).", "r²SCAN relaxation of the stack in our DFT code, 10 runs (367 atoms): 248 to 739 s each on 16 vCPUs (AMD EPYC, Intel Xeon)."]}